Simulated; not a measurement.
{"formula": "Mg2RhAu", "space_group": "P4/mmm", "property": "relaxed structure and formation energy", "method": {"name": "r²SCAN", "program": "our DFT code", "known_error": "On alloys and other crystals with few anions or none in our tests, it missed measured formation enthalpies by 0.05 eV per atom and volumes by 1.5% on average. Its competing phases and elements may have used any of our builds. Put on one zero, their energies agreed within 0.13 meV per atom in nine of ten, but about one magnetic run in fifty ended in another state."}, "notes": ["A learned potential took the relaxation's first steps, and DFT finished it. No distortion of lower symmetry was looked for, except any that an order of spins or orbitals brings, so the crystal may be unstable against one.", "The values with spin–orbit coupling rest on a further run, with no atom moved. All the others leave it out. In our tests on six compounds, our DFT code and VASP differed by 0.01 eV per atom on average in the coupling's effect on the formation energy.", "The hull is built from a list of measured and predicted phases of these elements, in the same method. Most of those were relaxed by a learned potential and then loosely by DFT, which in a few left the potential's cell as it was.", "In our tests the cohesive energies of 22 transition metals missed by 0.4 eV per atom on average, and a compound carries its elements' errors in proportion.", "The states at the Fermi level are averaged over about 0.1 eV.", "The formation energy is relative to hcp Mg, fcc Rh and fcc Au."], "values": {"formation_energy_eV_per_atom": -0.585, "energy_above_hull_meV_per_atom": 0, "cohesive_energy_eV_per_atom": 3.66, "band_gap_eV": 0.0, "states_at_fermi_level_per_eV_per_atom": 0.23, "unenhanced_sommerfeld_coefficient_mJ_per_K2_per_mol_of_atoms": 0.54, "density_g_per_cm3": 9.13, "volume_Å3_per_atom": 15.84, "magnetic_order": "none", "formation_energy_with_spin_orbit_eV_per_atom": -0.595, "band_gap_with_spin_orbit_eV": 0.0, "states_at_fermi_level_with_spin_orbit_per_eV_per_atom": 0.23, "dimensions_of_bonding": 3, "is_polar": false, "nearest_neighbours_Å": {"Mg–Au": 2.75, "Mg–Rh": 2.75}, "neighbours": {"Mg": "4 Rh at 2.75 Å, 4 Au at 2.75 Å and 4 Mg at 3.04 Å", "Rh": "8 Mg at 2.75 Å and 4 Au at 3.04 Å", "Au": "8 Mg at 2.75 Å and 4 Rh at 3.04 Å"}, "shortest_distances_of_other_pairs_Å": {"Rh–Rh": 3.42, "Au–Au": 3.42}, "lowest_mixture_of_other_formulas": [{"formula": "Mg3Rh2Au", "space_group": "Cmmm", "share_of_atoms": 0.75, "formation_energy_eV_per_atom": -0.576, "structure_is_from": "Alexandria"}, {"formula": "MgAu", "space_group": "Pm-3m", "share_of_atoms": 0.25, "formation_energy_eV_per_atom": -0.61, "structure_is_from": "the Materials Project"}], "energy_above_that_mixture_meV_per_atom": 0}, "structure": {"cell": {"a": 4.303, "c": 3.422}, "sites": [["Mg", "2e", 0, 0.5, 0.5], ["Rh", "1a", 0, 0, 0], ["Au", "1c", 0.5, 0.5, 0]], "relaxed_in": "r²SCAN", "before_relaxation": {"source": "a calculated one from the Open Quantum Materials Database", "space_group": "P4/mmm", "cell": {"a": 4.301, "c": 3.495}, "sites": [["Mg", "2e", 0, 0.5, 0.5], ["Rh", "1a", 0, 0, 0], ["Au", "1c", 0.5, 0.5, 0]]}}, "notes_on_the_results": {"notes": ["Another structure of this formula, one from OQMD in space group P4/mmm too, lies 5 meV per atom below the crystal, which counts as a tie, and has nearly the same volume.", "No lower state came from starting with parallel or opposed spins. The first, coarse run had moments, which died in the relaxation."]}, "run_times": {"relaxation_and_ground_state": ["The learned potential PET-MAD, first guess at the structure, which DFT may not use (4 atoms): 13 s on 4 vCPUs (AMD EPYC).", "Our DFT code, r²SCAN single point, 12 runs: from 7 s (4 atoms, 448 k-points, light settings) to 26 s (8 atoms, 224 k-points, spin-polarised, light settings) on 4 vCPUs (Intel Xeon), summing to 2.8 min.", "Our DFT code, r²SCAN relaxation, 2 runs (4 atoms, 588 k-points, spin-polarised, 6 steps): 24 to 25 s each on 4 vCPUs (Intel Xeon).", "Our DFT code, r²SCAN relaxation (4 atoms, 3,146 k-points, 5 steps): 10 s on 16 vCPUs (Intel Xeon).", "Our DFT code, r²SCAN single point with band energies (4 atoms, 686 k-points, bands at 312 k-points): 16 s on 4 vCPUs (Intel Xeon).", "Our DFT code, r²SCAN single point with density of states (4 atoms, 2,662 k-points): 27 s on 4 vCPUs (Intel Xeon).", "Our DFT code, r²SCAN+SOC single point with density of states (4 atoms, 2,662 k-points): 26 s on 16 vCPUs (Intel Xeon).", "Together these used 28 vCPU-minutes."]}}